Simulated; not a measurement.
{"property": "capture of carriers at a defect's level", "host": "monoclinic HfO₂", "formula": "HfO2", "space_group": "P2_1/c", "defect": "an interstitial C", "symbol": "C_i", "level": "(+3/+2)", "method": "Every value is calculated by DFT, and not measured, in our plane-wave PAW DFT code. Each is under its method's name: the screened hybrid HSE06; DD-r²SCAN, which is r²SCAN with a share of 1/ε∞ = 0.22 of unscreened exact exchange; the middle-range hybrid HISS; or plain r²SCAN, whose gap is too narrow. The cell has 144 sites, on r²SCAN's lattice, with one mean-value k-point and smooth cutoffs centred on 510 eV (HSE06 and HISS) and 540 eV (DD-r²SCAN and r²SCAN). Each charge's start came from a search of many sites, shapes and spins in r²SCAN and HSE06. HSE06 relaxed those starts. To find two states that a downhill path joins, one charge's structure is then given the other charge and relaxed. Each method relaxed both states at those spins, and followed each along the line through the minima, with closed shells kept unpolarised. Lower electronic states were searched for at both minima's structures, and not at the other points. The points take a looser SCF tolerance than the default, which moved a test's energy by under 0.2 meV. Where the carrier leaves its orbital on the defect, the difference of the two curves is extended as a straight line. Levels have Kumagai and Oba's correction (Phys. Rev. B 89, 195205), and count from that method's own band edges. The ions beyond the cell are added, as a second vibration that a point charge displaces, to the relaxation energies, Huang–Rhys factors, light, barriers and cross-sections. Cross-sections follow Alkauskas, Yan and Van de Walle (Phys. Rev. B 90, 075202), on each method's anharmonic curves. All take HSE06's electron–phonon coupling with the bands within 26 meV of the edge, uncorrected for the cell's charge, and a point charge's Sommerfeld factor at HSE06's harmonic mean mass. That analysis is by our own code. There is no spin–orbit coupling, dispersion term, vibrational entropy or narrowing of the gap by vibrations.", "lab_check": {"result": "This kind missed most of the marks that were set before it was compared with measurements. Only its levels passed. The figures are HSE06's, mostly for Si, Ge and GaN, and no gate oxide or silicon nitride was checked.", "levels": "Passed in HSE06 and DD-r²SCAN, and missed in the other two. 55 of 57 were found, and missed by 0.13 eV on average (10% of the gap), and by up to 0.67. DD-r²SCAN's missed by 0.13, HISS's by 0.18 and r²SCAN's by 0.28. Differences within a host missed by 0.14 eV, which is 90% of their mean size, though those over 0.2 eV had the right sign in 93% of pairs. The only three in oxides (Ga₂O₃ and ZnO) were all about 0.4 eV too shallow (34 to 71% of their depth). HSE06's gaps of GaN and AlN are 8% too narrow, and the other hybrids' 5 to 16% too wide. Oxides' gaps may be further off.", "relaxation_energies": "Missed. 20 were too large by 0.17 eV on average (53% of the measured mean), as an offset and not a factor, and the other hybrids' were larger still. In GaN about 0.07 eV of that comes from how the measured ones are defined. Changes within a host were good to 28%, and those over 0.1 eV had the right sign in 96% of pairs. Ten phonon energies were 37% too low, largely as they leave out the ions beyond the cell.", "light": "Missed. All 16 energies were too low, by 0.45 eV on average (17%; DD-r²SCAN's missed by 12% and HISS's by 11%) and by up to 1.3 in ZnO, though changes over 0.2 eV within a host all had the right sign. Ten widths in GaN were within 11% on average, but their order was unreliable.", "cross_sections": "Missed badly. 30 of 44 got a value. The 16 that release under three times their relaxation energy were off by a median factor of 10, and by up to 10⁵. The other 14 were off by a median factor of about 6,000, and by up to 10¹⁰ or more, nearly all too low, as were all 7 at attractive centres.", "barriers": "Missed. The cross-sections' own had a value for only 11, which missed by 0.02 eV on average, or as much as their size. Of the 16 classical barriers on the curves, 8 were under 0.1 eV, and the rest were 0.12 to 2.3 eV. So a high barrier or a small cross-section here doesn't show that the real capture is slow."}, "known_error": "A random sample, of 69 levels of 25 defects, was repeated in HSE06 in a cell about twice as large, at one k-point. In gaps over 2 eV the levels moved by 0.3% of the gap on average, the relaxation energies by 1.5% of their mean and the barriers by 5% of theirs. In narrower gaps those were 1.3%, 7% and 27%, the last mostly in a few cases. Cross-sections typically moved under twofold, but at worst by over 10⁵ (in Ge). By the later, fuller set of those repeats, about one in nine distances between the minima, and one in seven Huang–Rhys factors, moved by 10% or more. Searching 26 crossings in all coordinates changed their barriers by about 20% of their mean, and lowered 5 by over 0.1 eV. In a small cell, VASP's HSE06 repeated 172 sums of the two relaxation energies to 0.3% of their mean in the wider gaps, and to 0.5% in the narrower. In one more it ended in another electronic state, and was 55% higher. A barrier that rests on an extended curve is rough. Searching 47 defects again, with three times the random moves, found a state that was over 0.1 eV lower at 5 of their 154 stable charges (3%), all in oxides.", "definitions": "Q is the mass-weighted distance along the straight line from the higher charge's minimum (x = 0) to the lower's (x = 1). A charge's relaxation energy is its energy at the other's structure above its own minimum. Its phonon energy is from the cell's curvature along Q about that minimum, and its Huang–Rhys factor counts the phonons in its relaxation. A barrier on the curves is the least classical energy at which the two states meet, with the carrier at its band's edge. Tunnelling or a crossing off the line can make a real activation energy far lower, and a repulsive centre's field adds to it. Marcus's is (released − λ)²/4λ, for the mean relaxation energy λ, where the two are within twofold. A capture is inverted if it releases more than the final charge's relaxation energy. Light's energies are vertical ones, between the level and that band's edge. They're given where they lie in the gap and both charges keep the carrier on the defect, and don't show that it glows. A width is at half height, for a Gaussian. It takes one vibration along the line for all those in the cell, and so is narrower than they would give wherever soft and stiff ones both take part. A cross-section is for direct capture by many phonons alone, into one final structure, and is the coefficient over √(3kT/m), with the density-of-states mass. It leaves out capture through excited or hydrogen-like states, other vibrations, Auger capture and light, so a real one can be far larger. The carrier is taken to be in its band, though many oxides trap holes by themselves. A host's atom between the sites, with an empty site beside it, has sometimes just swung aside by about 1 Å, with its bonds whole. A small v is a vacancy.", "notes_with_values_in_HSE06_unless_they_name_another_method": ["In this host HSE06 traps a hole with no defect, about 0.11 eV from its band's edge. So a defect binds one only by as much as its level is deeper than that."], "band_gap_eV": {"HSE06": 5.72, "DD-r²SCAN": 6.58, "HISS": 6.58, "r²SCAN": 4.59}, "level_above_valence_band_eV": {"HSE06": 0.83, "DD-r²SCAN": 1.29, "HISS": 1.29, "r²SCAN": 0.23}, "distance_between_the_minima_u½Å": {"HSE06": 2.94, "DD-r²SCAN": 3.03, "HISS": 3.08, "r²SCAN": 2.81}, "longest_move_of_an_atom_Å": {"HSE06": 0.17, "DD-r²SCAN": 0.19, "HISS": 0.2, "r²SCAN": 0.15}, "part_of_each_relaxation_energy_from_ions_beyond_the_cell_eV": 0.28, "states": [{"charge": 3, "net_spin_μB": 1, "structure_in_HSE06": "One C lies between the sites, with 2 O at 1.25 to 1.26 Å and 2 Hf at 2.59 to 2.63 Å.", "relaxation_is_a_rough_one_from_an_extended_curve_in": "r²SCAN", "relaxation_energy_eV": {"HSE06": 1.22, "DD-r²SCAN": 1.34, "HISS": 1.47, "r²SCAN": 0.99}, "phonon_energy_meV": {"HSE06": 31, "DD-r²SCAN": 32, "HISS": 33, "r²SCAN": 29}, "Huang_Rhys_factor": {"HSE06": 33.0, "DD-r²SCAN": 37.0, "HISS": 40.0, "r²SCAN": 27.0}}, {"charge": 2, "net_spin_μB": 0, "structure_in_HSE06": "One C lies between the sites, with 2 O at 1.30 to 1.32 Å and 2 Hf at 2.35 to 2.61 Å.", "relaxation_energy_eV": {"HSE06": 1.61, "DD-r²SCAN": 1.72, "HISS": 1.82, "r²SCAN": 1.45}, "phonon_energy_meV": {"HSE06": 38, "DD-r²SCAN": 38, "HISS": 39, "r²SCAN": 37}, "Huang_Rhys_factor": {"HSE06": 39.0, "DD-r²SCAN": 41.0, "HISS": 43.0, "r²SCAN": 35.0}}], "electron_capture": {"reaction": "C_i(+3) + e⁻ → C_i(+2)", "centre": "attractive", "energy_released_eV": {"HSE06": 4.89, "DD-r²SCAN": 5.29, "HISS": 5.28, "r²SCAN": 4.36}, "Marcus's_barrier_eV": {"HSE06": 2.13, "DD-r²SCAN": 2.3, "HISS": 2.02, "r²SCAN": 2.03}, "emitted_light_eV": {"HSE06": 3.28, "DD-r²SCAN": 3.56, "HISS": 3.47, "r²SCAN": 2.91}, "its_width_at_0_K_eV": {"HSE06": 0.64, "DD-r²SCAN": 0.65, "HISS": 0.66, "r²SCAN": 0.61}, "doubts_on_the_cross_section": "In HSE06 the capture releases over three times its relaxation energy, where one vibration gives far too little, and other routes usually take over. An attractive centre often captures much faster through its hydrogen-like states.", "direct_multiphonon_cross_section_at_300_K_cm²": {"HSE06": "under 1e-24", "DD-r²SCAN": "under 1e-24", "HISS": "under 1e-24", "r²SCAN": "under 1e-24"}, "in_HSE06": {"coupling_eV_per_u½Å": 0.0067, "coupling_taken_at": "C_i(+2)", "Sommerfeld_factor_at_300_K": 31.0}}, "hole_capture": {"reaction": "C_i(+2) + h⁺ → C_i(+3)", "centre": "repulsive", "energy_released_eV": {"HSE06": 0.83, "DD-r²SCAN": 1.29, "HISS": 1.29, "r²SCAN": 0.23}, "barrier_on_the_curves_eV": {"HSE06": 0.04, "DD-r²SCAN": 0.0, "HISS": 0.01}, "Marcus's_barrier_eV": {"HSE06": 0.06, "DD-r²SCAN": 0.01, "HISS": 0.02, "r²SCAN": 0.2}, "absorbed_light_that_frees_the_carrier_eV": {"HSE06": 2.44, "DD-r²SCAN": 3.02, "HISS": 3.11, "r²SCAN": 1.67}, "doubts_on_the_cross_section": "A point charge overstates the repulsion of so heavy or weakly screened a carrier.", "direct_multiphonon_cross_section_at_300_K_cm²": {"HSE06": 2.4e-20, "DD-r²SCAN": 1.1e-19, "HISS": 8.3e-20, "r²SCAN": 7.6e-23}, "its_range_among_the_hybrids_in_decades": 0.7, "in_HSE06": {"coupling_eV_per_u½Å": 0.022, "coupling_taken_at": "C_i(+3)", "Sommerfeld_factor_at_300_K": 6.9e-06, "coefficient_at_300_K_cm³_per_s": 1.6e-13, "cross_section_cm²": {"150 K": 5.2e-22, "450 K": 1.5e-19}, "its_activation_energy_near_300_K_eV": 0.13}}, "agreement_between_methods": {"the_level_lies": {"in the gap's lower half": "HSE06, DD-r²SCAN, HISS and r²SCAN"}, "the_lower_barrier_on_the_curves_is": {"the hole's": "HSE06, DD-r²SCAN, HISS and r²SCAN"}, "the_electron's_capture_is": {"inverted": "HSE06, DD-r²SCAN, HISS and r²SCAN"}, "the_hole's_capture_is": {"not inverted": "HSE06, DD-r²SCAN, HISS and r²SCAN"}, "range_of_λ_among_the_hybrids_as_percent_of_its_mean": 15}, "atoms_in_HSE06": {"orbital_that_takes_the_carrier": "By Löwdin's projections at x = 0.5 and one k-point, which can make like atoms differ, it has 41% on C1 (mostly p), 10% on O3 (mostly p), 8% on O5 (mostly p), 7% on O2 (mostly p), 7% on O1 (mostly p) and 6% on Hf2 (mostly d), and 2% on the half of the atoms that is furthest from the defect.", "bonds_and_near_distances_that_change_most_Å_from_+3_to_+2": ["Hf2–C1 2.627 → 2.351", "O3–Hf3 2.179 → 2.081", "Hf2–O8 2.148 → 2.241", "Hf1–O1 2.338 → 2.252", "O7–Hf2 2.209 → 2.287", "Hf1–O2 2.306 → 2.235"], "columns": "atom | place at x = 0, in Å from the defect's middle | move to x = 1, in Å | moments at x = 0 and 1, in μB | Bader charges likewise", "nearest_atoms": ["O1 | 0.20 -0.93 -0.80 | 0.04 -0.04 -0.01 | 0.10 0.00 | -1.31 -1.35", "O2 | 0.62 1.08 -0.13 | -0.02 -0.07 0.03 | 0.10 0.00 | -1.32 -1.35", "O3 | -1.98 0.97 0.71 | -0.11 0.07 0.02 | 0.12 0.00 | -1.35 -1.38", "O4 | 0.38 0.59 2.43 | 0.01 0.05 0.06 | 0.04 0.00 | -1.34 -1.34", "O5 | -0.21 -2.08 1.49 | -0.04 -0.12 0.05 | 0.06 0.00 | -1.34 -1.35", "Hf1 | 2.37 -0.11 -1.04 | -0.07 0.00 0.03 | 0.01 0.00 | 2.72 2.73", "Hf2 | -1.35 -0.53 2.19 | 0.07 0.04 -0.11 | 0.04 0.00 | 2.76 2.74", "O6 | -1.52 1.05 -1.88 | -0.02 -0.01 0.01 | 0.00 0.00 | -1.41 -1.41", "O7 | -2.43 1.02 3.34 | 0.00 0.01 0.00 | 0.00 0.00 | -1.40 -1.40", "Hf3 | -3.57 2.05 1.73 | -0.02 0.01 0.01 | 0.01 0.00 | 2.77 2.77", "O8 | -2.92 -1.64 3.14 | 0.01 0.01 -0.03 | 0.00 0.00 | -1.40 -1.41"]}, "curves_in_HSE06": {"columns": "x | Q in u½Å | the cell's energy in eV above its own minimum, of C_i(+3) | of C_i(+2). Brackets mark a point that the curve leaves out, as one charge's electrons are changing their state there or before it, and a dash one that wasn't obtained.", "points": ["-1.62 | -4.75 | 2.593 | 7.298", "-1.18 | -3.47 | 1.396 | 5.460", "-0.77 | -2.27 | 0.599 | 3.813", "-0.38 | -1.10 | 0.142 | 2.409", "0.00 | 0.00 | 0.000 | 1.326", "0.25 | 0.73 | 0.062 | 0.765", "0.50 | 1.47 | 0.247 | 0.348", "0.75 | 2.20 | 0.545 | 0.089", "1.00 | 2.94 | 0.935 | 0.000", "1.32 | 3.86 | (1.363) | 0.149", "1.63 | 4.78 | – | 0.611", "1.94 | 5.70 | – | 1.412", "2.26 | 6.64 | – | 2.613"]}, "host_crystal": {"primitive_cell_Å": ["5.1136 0.0000 -0.0068", "0.0000 5.1816 0.0000", "-0.8647 0.0000 5.2237"], "supercell_matrix": [[-1, 2, -1], [1, 2, 1], [2, -1, -1]], "nearest_image_Å": 12.4, "means_over_directions_in_r²SCAN": {"optical_permittivity": 4.55, "static_permittivity": 17.6, "mean_longitudinal_optical_phonon_meV": 83}, "masses_of_one_band_and_valley_in_HSE06": {"electron": {"density_of_states": 1.6, "harmonic_mean": 1.3}, "hole": {"density_of_states": 3.1, "harmonic_mean": 2.7}}}, "notes_on_the_results": {"notes_with_values_in_HSE06_unless_they_name_another_method": ["This C_i(+3) lies 0.89 eV above the lowest that was found at that charge, and so is metastable. The level between the two charges' lowest states is at 1.73 eV from the valence band's edge.", "C_i(+3) is never the lowest charge (a negative U), by at least 0.58 eV: +4 and +2 are equal at 2.30 eV from the valence band's edge."]}, "run_times": ["HSE06 relaxation and search for lower electronic states in our DFT code, 4 runs (145 atoms): 27 to 36 s each on one H200.", "HSE06 in our DFT code: both charges' relaxations, the points of both curves, and the searches for lower electronic states (145 atoms): 193 s on one H200.", "HSE06 relaxation of the perfect supercell, and band edges in the primitive cell, in our DFT code (144 atoms): 19 s on one H200.", "HSE06 electron–phonon couplings with the band edges in our DFT code (145 atoms): 139 s on one H200.", "DD-r²SCAN in our DFT code: both charges' relaxations, the points of both curves, and the searches for lower electronic states (145 atoms): 255 s on one H200.", "DD-r²SCAN relaxation of the perfect supercell, and band edges in the primitive cell, in our DFT code (144 atoms): 17 s on one H200.", "HISS in our DFT code: both charges' relaxations, the points of both curves, and the searches for lower electronic states (145 atoms): 247 s on one H200.", "HISS relaxation of the perfect supercell, and band edges in the primitive cell, in our DFT code (144 atoms): 49 s on one H200.", "r²SCAN in our DFT code: both charges' relaxations, the points of both curves, and the searches for lower electronic states (145 atoms): 1,014 s on 32 vCPUs (Intel Xeon).", "r²SCAN relaxation of the perfect supercell, and band edges in the primitive cell, in our DFT code (144 atoms): 20 s on 32 vCPUs (AMD EPYC)."]}